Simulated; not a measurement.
{"formula": "Ca2B2O5", "space_group": "P2_1/c", "property": "Seebeck coefficient against doping and temperature", "of": {"carriers": "holes"}, "method": {"name": "Boltzmann equation at a constant relaxation time, on r²SCAN's bands with spin–orbit coupling", "program": "The DFT code and BoltzTraP2 26.3.1", "known_error": "In our only tests with gaps over 1 eV in r²SCAN, on three oxides and TiCoSb, whose gaps reach 2.2 eV, it fell short of all 14 measured coefficients, typically by a third. Our checks add no k-points between the lines that a note describes, so a value can occasionally be off by several times what they show, above all where many bands cross near an edge, as in a supercell."}, "notes": ["Each mass is that of one parabolic band with as many holes and the same conductivity or Seebeck coefficient.", "While one sign of carrier conducts, the coefficient depends on how the relaxation time changes with energy, and not on its length. The second set of values has scattering in proportion to the density of states, which in doped crystals missed measurements by more, nearly always falling short, and sometimes had the wrong sign.", "The highest power factor is sought among the dopings of 10¹⁷ to 10²¹ per cm³ that give the coefficient the carriers' own sign, and leave the Fermi level within 0.5 eV of the gap.", "Doping only moves the Fermi level in the static crystal's bands, which is crude at 10²¹ per cm³. Phonon drag and polarons are left out, and whether the crystal can be so doped or so heated isn't calculated.", "The remaining notes are on the crystal's structure and ground state.", "The gap in r²SCAN is typically 20 to 30% too narrow, by our tests."], "caution": "Some of these results are doubtful; see the notes after them.", "structure": {"cell": {"a": 7.188, "b": 5.171, "c": 11.499, "beta": 93.23}, "sites": [["Ca", "4e", 0.119, 0.0621, 0.3673], ["Ca", "4e", 0.3756, 0.6, 0.1656], ["B", "4e", 0.1626, 0.0608, 0.0886], ["B", "4e", 0.3449, 0.5762, 0.4042], ["O", "4e", 0.0914, 0.5824, 0.6747], ["O", "4e", 0.1439, 0.1805, 0.5712], ["O", "4e", 0.2702, 0.5954, 0.5147], ["O", "4e", 0.3546, 0.1473, 0.8441], ["O", "4e", 0.3932, 0.695, 0.857]], "relaxed_in": "r²SCAN", "starting_structure": "a measured one from the Crystallography Open Database"}, "values": {"net_doping_per_cm3": [1e+18, 1e+19, 1e+20, 1e+21], "seebeck_coefficient_microvolt_per_K": {"300 K": [714, 515, 318, 121], "600 K": [754, 556, 357, 152], "900 K": [775, 576, 378, 175]}, "seebeck_coefficient_with_scattering_by_density_of_states_microvolt_per_K": {"300 K": [701, 503, 310, 138], "600 K": [758, 560, 361, 158], "900 K": [772, 574, 375, 169]}, "seebeck_coefficient_by_axis_microvolt_per_K": {"best conducting": {"300 K": [722, 524, 325, 125], "600 K": [756, 557, 358, 151], "900 K": [772, 573, 374, 170]}, "second": {"300 K": [651, 453, 254, 58], "600 K": [728, 530, 333, 152], "900 K": [798, 600, 403, 222]}, "third": {"300 K": [644, 446, 247, 49], "600 K": [770, 572, 377, null], "900 K": [null, null, null, null]}}, "conductivity_over_relaxation_time_1e18_per_ohm_m_s": {"300 K": [0.0078, 0.078, 0.77, 7.2], "600 K": [0.0066, 0.066, 0.65, 6.0], "900 K": [0.0052, 0.052, 0.52, 4.7]}, "conductivity_over_relaxation_time_by_axis_1e18_per_ohm_m_s": {"best conducting": {"300 K": [0.021, 0.21, 2.1, 20], "600 K": [0.018, 0.18, 1.8, 17], "900 K": [0.014, 0.14, 1.4, 13]}, "second": {"300 K": [0.0023, 0.023, 0.22, 1.3], "600 K": [0.0013, 0.013, 0.13, 0.99], "900 K": [0.001, 0.01, 0.1, 0.92]}, "third": {"300 K": [0.00033, 0.0033, 0.031, 0.17], "600 K": [0.0002, 0.002, 0.019, null], "900 K": [null, null, null, null]}}, "fermi_level_below_the_valence_band_top_eV": {"300 K": [-0.15, -0.09, -0.03, 0.05], "600 K": [-0.36, -0.24, -0.12, 0.02], "900 K": [-0.57, -0.4, -0.22, -0.02]}, "conductivity_mass_in_electron_masses": {"300 K": [3.6, 3.6, 3.6, 3.9], "600 K": [4.3, 4.3, 4.3, 4.7], "900 K": [5.4, 5.4, 5.4, 6.0]}, "seebeck_mass_in_electron_masses": {"300 K": [5.5, 5.5, 5.4, 4.5], "600 K": [3.8, 3.8, 3.7, 3.1], "900 K": [2.9, 2.9, 2.9, 2.6]}, "highest_power_factor_over_relaxation_time_1e10_W_per_m_K2_s": {"300 K": 12, "600 K": 15, "900 K": 15}, "doping_at_that_power_factor_per_cm3": {"300 K": 5e+20, "600 K": 6e+20, "900 K": 8e+20}, "seebeck_coefficient_at_that_power_factor_microvolt_per_K": {"300 K": 177, "600 K": 194, "900 K": 196}, "gap_of_these_bands_eV": 5.48}, "ground_state": {"method": "r²SCAN", "program": "dft", "energy_above_hull_meV_per_atom": 5, "magnetic_order": "none"}, "notes_on_the_results": {"notes": ["The bands have a gap of 5.48 eV, against a gap of 5.48 eV without spin–orbit coupling.", "Within 0.3 eV of their top, the valence bands have maxima at Γ (one valley), at the zone-boundary point k = (0.5, 0, −0.5) (one valley, 0.04 eV lower) and at the zone-boundary point k = (0.5, 0.5, 0) (one valley, 0.25 eV lower). Here k is in the reciprocal axes of the conventional cell. Valleys with a barrier of under 15 meV between them count as one. Where two bands cross, the interpolation can make the crossing look like a valley.", "The sums count the calculated bands' states within 1.2 eV of the band edges, with BoltzTraP2's limit on the Fermi function's argument (fd._FD_XMAX) set to 60. For the second set, our script finds the mean squared velocity at each energy in bins of 0.005 meV, on up to eight randomly shifted k-meshes.", "BoltzTraP2 interpolated the bands from 663 k-points that symmetry leaves distinct, and misses further points near the edges by about 1 meV. The crystal's lattice planes lie up to 11.5 Å apart, so each k-point near a band edge was put on a line of 16 across the zone, at right angles to those planes. As a check, the sums were repeated with lines of half as many, and with a Fourier series that is smoother from one line to the next, each time with other random shifts. That changes the given tables of Seebeck coefficients and conductivities by 5% or less, with a coefficient's size taken as at least 86 μV/K and at most 500. Any that it changes by over 5%, or doesn't give, is null, as is an axis's coefficient wherever its conductivity is. So is any mass or power factor that rests on one, or itself changes by over 10%, or whose best doping isn't settled.", "The values without an axis are for grains of all orientations side by side. In so low a symmetry the axes are the conductivity's principal ones, which are found anew at each doping and temperature. It can conduct under 5% as well along the third as it does at best, so the coefficient there is of little use.", "The remaining notes are on the crystal's structure and ground state.", "The crystal lies 5 meV per atom above another structure of this formula, a measured one (COD 9017592) in space group P2_1/c too but with its atoms arranged differently."]}, "run_times": {"this_property": ["r²SCAN+SOC single point with band energies, 3 runs (36 atoms, 24 k-points): from 31 s (bands at 35 k-points) to 61 s (bands at 89 k-points) on 16 vCPUs (AMD EPYC), summing to 2.2 min.", "r²SCAN+SOC single point with band energies, 3 runs (36 atoms, 24 k-points, bands at 177 k-points): 2.3 to 9.7 min each on 16 vCPUs (Intel Xeon), summing to 18 min.", "BoltzTraP2, band interpolation and Boltzmann transport, 3 runs (36 atoms, 22 bands): from 22 s (337 irreducible k-points) to 36 s (663 irreducible k-points) on 4 vCPUs (AMD EPYC), summing to 88 s.", "BoltzTraP2, band interpolation and search for valleys (36 atoms, 22 bands, 138 irreducible k-points): 2 s on 4 vCPUs (Intel Xeon).", "Together these used 5.6 vCPU-hours."]}}